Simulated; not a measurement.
{"material": "amorphous Si₀.₈Ti₀.₂O₂ on monolayer MoTe₂", "family": "amorphous insulators on monolayer channels", "design": {"channel": "MoTe2", "host": "Si", "guest": "Ti", "share": 0.2, "nitrogen": 0}, "what": "band alignment of amorphous Si₀.₈Ti₀.₂O₂ and monolayer MoTe₂, as the mean of 16 stacks", "method": "A stack is periodic, with one perfect trigonal prismatic sheet of 12 formula units between the two faces of a film of the insulator. The film was melted and quenched alone by the learned potential PET-MAD, with every mass set to 25 u, and four hydrogens on each face, which extra anions balance (two H₂O in an oxide). Restraints kept it within 21 Å, the anions apart, and each hydrogen on an anion near its face. That potential, with D3's dispersion, laid the sheet on the film and set the stack's height. Then r²SCAN+rVV10 relaxed its atoms for up to about eight steps at Γ, and r²SCAN at one other k-point lined up the sheet and the film's middle by the potentials at their atoms. The insulator's edges are medians over 6 cells of the glass alone, which PET-MAD quenched and r²SCAN relaxed. They are from PBE0 with 1/ε∞ of exact exchange, in one snapshot of PET-MAD's zero-point and 300 K vibrations. The sheet is cut from the 2H crystal, as r²SCAN+rVV10 relaxes that. Its edges are the free sheet's in HSE06, each moved as spin–orbit coupling moves r²SCAN's. The code is our DFT code, but for the crystal, the spin–orbit shifts and the glass's ε∞, which are VASP's. The optical permittivity is from r²SCAN in VASP.", "check_against_measurements": {"summary": "This method failed its check, against 20 barriers for holes by photoemission on MoS₂ and WS₂ of one or more layers. A change of insulator was 1.31 eV off (root mean square), where 0.5 was allowed and predicting no change gives 1.28. The values were 1.0 eV off, and the worst, one each of TiO₂ and ZnO, 2.5 eV. Three changes of channel on silica were 0.95 eV off, against 0.57. Six conduction edges by internal photoemission were from 0.4 eV too low to 1.4 eV too high. These figures are from before hydrogen was tethered to the anions in the melt. The channel's gap, which the barrier for electrons subtracts, is unchecked, as are the density, the permittivity and the bonds.", "properties": {}}, "caveats": ["The barriers rest on the dipoles of the film's faces, which the potential and the assumed amount of hydrogen set, and the standard errors leave that out. The potential feels no long-range field, and nothing keeps a film unpolarised. So a stack's barriers are for the film's middle, between faces whose own can differ by 2 eV. An insulator that is grown on a sheet may meet it quite differently, and its screening of the sheet's gap isn't included.", "A stack has a gap if r²SCAN gives it over 0.3 eV at its one k-point. The others are averaged in, and the mean is unsound if they are the majority.", "By our own rule, a cell is partly crystallised if its cations' strongest Bragg peak is over half a perfect crystal's. Glassy ones have 0.15 to 0.4 of it, and some lie between.", "The hybrid's gaps of these glasses can miss those of real films by about 2 eV either way. Silica's is 9.9 eV against a measured 8.9 (Afanas'ev and Stesmans, 2000).", "The quick quench leaves defects in some films, such as molecules of water, or silicon with under four anions."], "against_photoemission": "This very pair wasn't compared. In the check's SiO₂ on multilayer MoTe₂, the insulator's conduction edge over the channel's valence edge is 0.28 eV below one group's measured value. This design may miss by another amount.", "percent_of_stacks_with_a_gap": 50.0, "channel_gap_ev": 1.373, "values": {"electron_barrier_ev": 1.187, "hole_barrier_ev": 5.197, "insulator_gap_ev": 7.758, "density_g_cm3": 2.36, "optical_permittivity": 2.444}, "standard_errors_of_sampling": {"electron_barrier_ev": 0.201, "hole_barrier_ev": 0.177, "insulator_gap_ev": 0.113, "density_g_cm3": 0.018, "optical_permittivity": 0.018}, "standard_deviation_between_stacks_ev": 0.559, "with_the_glass_edges_from": {"r2scan": {"electron_barrier_ev": -0.075, "hole_barrier_ev": 3.034}, "hse06": {"electron_barrier_ev": 0.428, "hole_barrier_ev": 3.848}, "dielectric_dependent_pbe0_at_rest": {"electron_barrier_ev": 1.446, "hole_barrier_ev": 5.344}}, "partly_crystallised_but_counted_with_the_rest": {"stacks": "0 of 16", "cells_of_the_glass": "0 of 6"}, "estimate_for_four_sheets": {"how": "No such stack was calculated. Four free sheets' edges are placed by the potentials at their outermost sheet's atoms, in the monolayer's line-up. They are from a 6×6 k-mesh, which can widen the gap by about 0.1 eV.", "electron_barrier_ev": 1.207, "hole_barrier_ev": 5.19, "channel_gap_ev": 1.36}, "definitions": "The barrier for holes is the channel's valence edge less the insulator's, and that for electrons is the insulator's conduction edge less the channel's. By our own rule, the glass's valence edge passes over one filled level for every 20 anions, which in oxides usually puts it 0.2 to 0.7 eV under the highest, and with nitrogen can put it further. Its conduction edge passes over up to as many empty levels that are spread over fewer than ten atoms.", "run_times": ["r²SCAN and HSE06 on the channel in our DFT code, 2 runs (3 to 12 atoms): 17 to 235 s each on 16 vCPUs (AMD EPYC, Intel Xeon).", "melt, quench and vibrations of the glass with PET-MAD, 6 runs (120 atoms): 1,881 to 2,859 s each on 4 vCPUs (AMD EPYC).", "r²SCAN relaxation of the glass in our DFT code, 6 runs (120 atoms): 203 to 392 s each on 16 vCPUs (AMD EPYC).", "levels of the glass in our DFT code, once with HSE06 and twice with dielectric-dependent PBE0, 6 runs (120 atoms): 291 to 526 s each on 16 vCPUs (AMD EPYC, Intel Xeon).", "melt and quench of the film with PET-MAD, 16 runs (162 atoms): 2,437 to 8,293 s each on 4 vCPUs (AMD EPYC).", "relaxation of the sheet on the film with PET-MAD and D3, 16 runs (198 atoms): 532 to 1,060 s each on 4 vCPUs (AMD EPYC).", "r²SCAN+rVV10 relaxation of the stack in our DFT code, 16 runs (198 atoms): 106 to 205 s each on 16 vCPUs (AMD EPYC, Intel Xeon)."]}